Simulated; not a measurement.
{"formula": "NbO(PO4)", "space_group": "Pna2_1", "property": "infrared spectrum", "method": {"name": "r²SCAN, from the harmonic vibrations at Γ and the Born charges", "program": "dft", "known_error": "In our tests of r²SCAN on 200 measured infrared and Raman lines of 41 crystals, half of the frequencies were within 1.6% and nine in ten within 7%, soft ones worst, but no intensity was compared with a measurement."}, "notes": ["By symmetry, the optical modes are 21A2, seen in Raman spectra alone; and 20A1 + 20B1 + 20B2, seen in both Raman and infrared spectra.", "Only a few kinds of bond are examined in naming a mode's motion, so it may also stretch others.", "The lines are at their harmonic, transverse frequencies. Stability away from Γ wasn't calculated. Intensities are areas, averaged over directions and for a mole of the formula as it's written. A relative one has the largest as 100, and is null where symmetry forbids the line. Brackets give the direction of the field that is absorbed. Only the main shares of the kinetic energy are given.", "The remaining notes are on the crystal's structure and ground state.", "The gap in r²SCAN is typically 20 to 30% too narrow, by our tests."], "structure": {"cell": {"a": 11.329, "b": 6.703, "c": 5.35}, "sites": [["Nb", "4a", 0.0624, 0.1676, 0], ["P", "4a", 0.154, 0.4716, 0.4895], ["O", "4a", 0.005, 0.017, 0.2723], ["O", "4a", 0.082, 0.6652, 0.5008], ["O", "4a", 0.1221, 0.3363, 0.7078], ["O", "4a", 0.1329, 0.3696, 0.2394], ["O", "4a", 0.2147, 0.0272, 0.0063]], "relaxed_in": "r²SCAN", "starting_structure": "a calculated one from the Materials Project"}, "values": {"infrared_active_lines": 60, "strongest_line_cm-1": 970, "its_intensity_km_per_mol": 2477, "total_intensity_km_per_mol": 15479, "highest_polar_longitudinal_frequency_cm-1": 1234, "lines": [{"frequency_cm-1": 48, "symmetry": "A2", "relative_intensity": null, "raman_active": true, "kinetic_energy": "O 66%, Nb 22%"}, {"frequency_cm-1": 62, "symmetry": "A2", "relative_intensity": null, "raman_active": true, "kinetic_energy": "O 72%, Nb 25%", "motion": "turns PO₄ groups"}, {"frequency_cm-1": 74, "symmetry": "B1 (∥ a)", "relative_intensity": 0, "raman_active": true, "kinetic_energy": "O 97%", "motion": "turns PO₄ groups"}, {"frequency_cm-1": 78, "symmetry": "A2", "relative_intensity": null, "raman_active": true, "kinetic_energy": "O 69%, Nb 27%"}, {"frequency_cm-1": 79, "symmetry": "A1 (∥ c)", "relative_intensity": 0, "raman_active": true, "kinetic_energy": "O 91%", "motion": "turns PO₄ groups"}, {"frequency_cm-1": 97, "symmetry": "B1 (∥ a)", "relative_intensity": 0, "raman_active": true, "kinetic_energy": "Nb 48%, O 43%"}, {"frequency_cm-1": 122, "symmetry": "B2 (∥ b)", "relative_intensity": 0, "raman_active": true, "kinetic_energy": "O 87%", "motion": "turns PO₄ groups"}, {"frequency_cm-1": 130, "symmetry": "B1 (∥ a)", "relative_intensity": 0, "raman_active": true, "kinetic_energy": "O 79%"}, {"frequency_cm-1": 141, "symmetry": "B2 (∥ b)", "relative_intensity": 0, "raman_active": true, "kinetic_energy": "O 92%", "motion": "turns PO₄ groups"}, {"frequency_cm-1": 144, "symmetry": "A2", "relative_intensity": null, "raman_active": true, "kinetic_energy": "O 61%, Nb 35%"}, {"frequency_cm-1": 146, "symmetry": "A1 (∥ c)", "relative_intensity": 0, "raman_active": true, "kinetic_energy": "Nb 66%, P 18%, O 16%"}, {"frequency_cm-1": 150, "symmetry": "A1 (∥ c)", "relative_intensity": 73, "raman_active": true, "kinetic_energy": "O 55%, Nb 43%"}, {"frequency_cm-1": 155, "symmetry": "A1 (∥ c)", "relative_intensity": 0, "raman_active": true, "kinetic_energy": "O 87%"}, {"frequency_cm-1": 177, "symmetry": "A1 (∥ c)", "relative_intensity": 0, "raman_active": true, "kinetic_energy": "O 98%"}, {"frequency_cm-1": 179, "symmetry": "A2", "relative_intensity": null, "raman_active": true, "kinetic_energy": "O 94%"}, {"frequency_cm-1": 193, "symmetry": "B2 (∥ b)", "relative_intensity": 6, "raman_active": true, "kinetic_energy": "O 66%, Nb 24%", "motion": "shifts PO₄ groups"}, {"frequency_cm-1": 193, "symmetry": "A2", "relative_intensity": null, "raman_active": true, "kinetic_energy": "O 97%", "motion": "turns PO₄ groups"}, {"frequency_cm-1": 205, "symmetry": "A1 (∥ c)", "relative_intensity": 10, "raman_active": true, "kinetic_energy": "O 84%"}, {"frequency_cm-1": 216, "symmetry": "B1 (∥ a)", "relative_intensity": 4, "raman_active": true, "kinetic_energy": "O 92%"}, {"frequency_cm-1": 217, "symmetry": "A2", "relative_intensity": null, "raman_active": true, "kinetic_energy": "O 42%, Nb 35%, P 23%", "motion": "shifts PO₄ groups"}, {"frequency_cm-1": 218, "symmetry": "B2 (∥ b)", "relative_intensity": 0, "raman_active": true, "kinetic_energy": "O 80%"}, {"frequency_cm-1": 225, "symmetry": "B2 (∥ b)", "relative_intensity": 7, "raman_active": true, "kinetic_energy": "O 73%, Nb 25%"}, {"frequency_cm-1": 238, "symmetry": "A1 (∥ c)", "relative_intensity": 0, "raman_active": true, "kinetic_energy": "O 87%"}, {"frequency_cm-1": 245, "symmetry": "B1 (∥ a)", "relative_intensity": 0, "raman_active": true, "kinetic_energy": "O 78%, Nb 15%"}, {"frequency_cm-1": 248, "symmetry": "B2 (∥ b)", "relative_intensity": 33, "raman_active": true, "kinetic_energy": "O 51%, Nb 48%"}, {"frequency_cm-1": 263, "symmetry": "B1 (∥ a)", "relative_intensity": 0, "raman_active": true, "kinetic_energy": "O 68%, Nb 26%"}, {"frequency_cm-1": 282, "symmetry": "A2", "relative_intensity": null, "raman_active": true, "kinetic_energy": "O 68%, Nb 21%"}, {"frequency_cm-1": 283, "symmetry": "B2 (∥ b)", "relative_intensity": 7, "raman_active": true, "kinetic_energy": "O 85%"}, {"frequency_cm-1": 289, "symmetry": "B1 (∥ a)", "relative_intensity": 21, "raman_active": true, "kinetic_energy": "O 67%, Nb 32%"}, {"frequency_cm-1": 294, "symmetry": "B1 (∥ a)", "relative_intensity": 28, "raman_active": true, "kinetic_energy": "O 67%, Nb 31%"}, {"frequency_cm-1": 294, "symmetry": "A2", "relative_intensity": null, "raman_active": true, "kinetic_energy": "O 90%"}, {"frequency_cm-1": 295, "symmetry": "A1 (∥ c)", "relative_intensity": 0, "raman_active": true, "kinetic_energy": "O 99%"}, {"frequency_cm-1": 304, "symmetry": "A1 (∥ c)", "relative_intensity": 0, "raman_active": true, "kinetic_energy": "O 65%, Nb 22%", "motion": "shifts PO₄ groups"}, {"frequency_cm-1": 315, "symmetry": "B1 (∥ a)", "relative_intensity": 3, "raman_active": true, "kinetic_energy": "Nb 48%, O 46%"}, {"frequency_cm-1": 316, "symmetry": "B2 (∥ b)", "relative_intensity": 0, "raman_active": true, "kinetic_energy": "O 57%, Nb 39%"}, {"frequency_cm-1": 334, "symmetry": "A2", "relative_intensity": null, "raman_active": true, "kinetic_energy": "Nb 50%, O 48%"}, {"frequency_cm-1": 354, "symmetry": "B2 (∥ b)", "relative_intensity": 2, "raman_active": true, "kinetic_energy": "O 62%, Nb 34%"}, {"frequency_cm-1": 362, "symmetry": "A1 (∥ c)", "relative_intensity": 0, "raman_active": true, "kinetic_energy": "O 97%", "motion": "bends PO₄ groups"}, {"frequency_cm-1": 364, "symmetry": "B1 (∥ a)", "relative_intensity": 0, "raman_active": true, "kinetic_energy": "O 77%"}, {"frequency_cm-1": 366, "symmetry": "B2 (∥ b)", "relative_intensity": 0, "raman_active": true, "kinetic_energy": "O 67%, Nb 22%"}, {"frequency_cm-1": 369, "symmetry": "A1 (∥ c)", "relative_intensity": 0, "raman_active": true, "kinetic_energy": "Nb 70%, O 29%"}, {"frequency_cm-1": 378, "symmetry": "A2", "relative_intensity": null, "raman_active": true, "kinetic_energy": "O 94%", "motion": "bends PO₄ groups"}, {"frequency_cm-1": 388, "symmetry": "A2", "relative_intensity": null, "raman_active": true, "kinetic_energy": "O 57%, Nb 33%"}, {"frequency_cm-1": 406, "symmetry": "B2 (∥ b)", "relative_intensity": 0, "raman_active": true, "kinetic_energy": "O 97%", "motion": "bends PO₄ groups"}, {"frequency_cm-1": 417, "symmetry": "A1 (∥ c)", "relative_intensity": 0, "raman_active": true, "kinetic_energy": "O 92%", "motion": "bends PO₄ groups"}, {"frequency_cm-1": 417, "symmetry": "B1 (∥ a)", "relative_intensity": 0, "raman_active": true, "kinetic_energy": "O 98%", "motion": "bends PO₄ groups"}, {"frequency_cm-1": 426, "symmetry": "B1 (∥ a)", "relative_intensity": 0, "raman_active": true, "kinetic_energy": "O 96%", "motion": "bends PO₄ groups"}, {"frequency_cm-1": 431, "symmetry": "B2 (∥ b)", "relative_intensity": 0, "raman_active": true, "kinetic_energy": "O 91%"}, {"frequency_cm-1": 433, "symmetry": "A2", "relative_intensity": null, "raman_active": true, "kinetic_energy": "O 74%, Nb 24%", "motion": "bends PO₄ groups"}, {"frequency_cm-1": 520, "symmetry": "A2", "relative_intensity": null, "raman_active": true, "kinetic_energy": "O 99%", "motion": "stretches Nb–O"}, {"frequency_cm-1": 526, "symmetry": "A1 (∥ c)", "relative_intensity": 66, "raman_active": true, "kinetic_energy": "O 99%", "motion": "stretches Nb–O"}, {"frequency_cm-1": 574, "symmetry": "A1 (∥ c)", "relative_intensity": 2, "raman_active": true, "kinetic_energy": "O 56%, P 42%", "motion": "bends PO₄ groups"}, {"frequency_cm-1": 579, "symmetry": "B1 (∥ a)", "relative_intensity": 0, "raman_active": true, "kinetic_energy": "O 51%, P 44%", "motion": "bends PO₄ groups"}, {"frequency_cm-1": 583, "symmetry": "A1 (∥ c)", "relative_intensity": 1, "raman_active": true, "kinetic_energy": "O 59%, P 39%", "motion": "bends PO₄ groups"}, {"frequency_cm-1": 587, "symmetry": "B2 (∥ b)", "relative_intensity": 3, "raman_active": true, "kinetic_energy": "O 54%, P 43%", "motion": "bends PO₄ groups"}, {"frequency_cm-1": 590, "symmetry": "A2", "relative_intensity": null, "raman_active": true, "kinetic_energy": "O 55%, P 40%", "motion": "bends PO₄ groups"}, {"frequency_cm-1": 590, "symmetry": "B2 (∥ b)", "relative_intensity": 0, "raman_active": true, "kinetic_energy": "O 56%, P 40%", "motion": "bends PO₄ groups"}, {"frequency_cm-1": 592, "symmetry": "A2", "relative_intensity": null, "raman_active": true, "kinetic_energy": "O 62%, P 35%", "motion": "bends PO₄ groups"}, {"frequency_cm-1": 597, "symmetry": "B1 (∥ a)", "relative_intensity": 0, "raman_active": true, "kinetic_energy": "O 61%, P 32%", "motion": "bends PO₄ groups"}, {"frequency_cm-1": 599, "symmetry": "B2 (∥ b)", "relative_intensity": 0, "raman_active": true, "kinetic_energy": "O 56%, P 35%", "motion": "bends PO₄ groups"}, {"frequency_cm-1": 607, "symmetry": "A2", "relative_intensity": null, "raman_active": true, "kinetic_energy": "O 60%, P 37%", "motion": "bends PO₄ groups"}, {"frequency_cm-1": 614, "symmetry": "A1 (∥ c)", "relative_intensity": 0, "raman_active": true, "kinetic_energy": "O 54%, P 35%", "motion": "bends PO₄ groups"}, {"frequency_cm-1": 618, "symmetry": "B1 (∥ a)", "relative_intensity": 0, "raman_active": true, "kinetic_energy": "O 58%, P 34%", "motion": "bends PO₄ groups"}, {"frequency_cm-1": 765, "symmetry": "B1 (∥ a)", "relative_intensity": 28, "raman_active": true, "kinetic_energy": "O 86%", "motion": "stretches Nb–O"}, {"frequency_cm-1": 788, "symmetry": "B2 (∥ b)", "relative_intensity": 79, "raman_active": true, "kinetic_energy": "O 85%", "motion": "stretches Nb–O"}, {"frequency_cm-1": 970, "symmetry": "A1 (∥ c)", "relative_intensity": 0, "raman_active": true, "kinetic_energy": "O 63%, P 37%", "motion": "stretches P–O antisymmetrically"}, {"frequency_cm-1": 970, "symmetry": "B1 (∥ a)", "relative_intensity": 100, "raman_active": true, "kinetic_energy": "O 64%, P 36%", "motion": "stretches P–O antisymmetrically"}, {"frequency_cm-1": 981, "symmetry": "B2 (∥ b)", "relative_intensity": 43, "raman_active": true, "kinetic_energy": "O 66%, P 34%", "motion": "stretches P–O antisymmetrically"}, {"frequency_cm-1": 999, "symmetry": "A2", "relative_intensity": null, "raman_active": true, "kinetic_energy": "O 63%, P 36%", "motion": "stretches P–O antisymmetrically"}, {"frequency_cm-1": 1004, "symmetry": "A1 (∥ c)", "relative_intensity": 0, "raman_active": true, "kinetic_energy": "O 65%, P 35%", "motion": "stretches P–O antisymmetrically"}, {"frequency_cm-1": 1023, "symmetry": "A1 (∥ c)", "relative_intensity": 77, "raman_active": true, "kinetic_energy": "O 62%, P 37%", "motion": "stretches P–O antisymmetrically"}, {"frequency_cm-1": 1026, "symmetry": "A2", "relative_intensity": null, "raman_active": true, "kinetic_energy": "O 62%, P 38%", "motion": "stretches P–O antisymmetrically"}, {"frequency_cm-1": 1026, "symmetry": "B2 (∥ b)", "relative_intensity": 0, "raman_active": true, "kinetic_energy": "O 61%, P 39%", "motion": "stretches P–O antisymmetrically"}, {"frequency_cm-1": 1029, "symmetry": "B1 (∥ a)", "relative_intensity": 0, "raman_active": true, "kinetic_energy": "O 60%, P 39%", "motion": "stretches P–O antisymmetrically"}, {"frequency_cm-1": 1085, "symmetry": "B1 (∥ a)", "relative_intensity": 0, "raman_active": true, "kinetic_energy": "O 100%", "motion": "stretches P–O symmetrically"}, {"frequency_cm-1": 1093, "symmetry": "A2", "relative_intensity": null, "raman_active": true, "kinetic_energy": "O 98%", "motion": "stretches P–O symmetrically"}, {"frequency_cm-1": 1099, "symmetry": "B2 (∥ b)", "relative_intensity": 0, "raman_active": true, "kinetic_energy": "O 96%", "motion": "stretches P–O symmetrically"}, {"frequency_cm-1": 1117, "symmetry": "A1 (∥ c)", "relative_intensity": 0, "raman_active": true, "kinetic_energy": "O 99%", "motion": "stretches P–O symmetrically"}, {"frequency_cm-1": 1160, "symmetry": "B2 (∥ b)", "relative_intensity": 17, "raman_active": true, "kinetic_energy": "O 78%, P 21%", "motion": "stretches P–O antisymmetrically"}, {"frequency_cm-1": 1183, "symmetry": "B1 (∥ a)", "relative_intensity": 4, "raman_active": true, "kinetic_energy": "O 74%, P 24%", "motion": "stretches P–O antisymmetrically"}, {"frequency_cm-1": 1219, "symmetry": "A2", "relative_intensity": null, "raman_active": true, "kinetic_energy": "O 69%, P 31%", "motion": "stretches P–O antisymmetrically"}]}, "ground_state": {"method": "r²SCAN", "program": "dft", "energy_above_hull_meV_per_atom": 0, "magnetic_order": "none"}, "notes_on_the_results": {"notes": ["The Born charges, as means over directions and each element's atoms, are 8.00 for Nb, 5.29 for P and −2.66 for O. A line's dipole needn't follow from the mean Born charges, since their principal values run from −7.61 to −0.95 for O."]}, "run_times": {"this_property": ["r²SCAN DFPT Γ-point phonons, permittivity and Born charges with their ground state (28 atoms, 40 k-points, further k-points of its own for the field's response): 1.8 min on 16 vCPUs (AMD EPYC)."]}}